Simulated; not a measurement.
{"fragment": "SiH3", "formula": "SiH3", "covered_by": "O*, 13 in the cell, or 13.4 a nm²", "face": "CsCl-type RuSi(110)", "about": "Part of a network of reactions for the thermal atomic layer deposition of RuSi on itself. The slab was cut from the crystal at rev-vdW-DF2's lattice (a = 2.931 Å), and is 6.3 Å thick, with its lowest 50% of atoms held and Ru and Si outermost. In rev-vdW-DF2 it had the lowest surface energy of 8 endings of 5 low-index faces that aren't polar, each in its smallest cell, at chemical potentials midway between those of the film's equilibria with its two neighbouring solids. In rev-vdW-DF2's tests of this slab with Cl, CO and an adatom, a finer k-mesh than the energies' moved an energy of adsorption by up to 0.03 eV (1.5%), a wider cell (where the site was the same) by 0.02 eV (1.1%), and more held layers by 0.04 eV (2.2%), where the percentages are of those energies' mean size. The film is taken to be this form of the crystal, though it may grow in another, or be amorphous.", "method": "Plane-wave PAW DFT in our DFT code. rev-vdW-DF2 made the structures and vibrations, from starts that learned potentials proposed, and r²SCAN+rVV10, optB88-vdW and RPBE are single points on those structures. optB88-vdW is close kin to rev-vdW-DF2, so their agreement shows little. RPBE has no dispersion, so it binds large fragments too weakly, to the slab and to each other. A star marks what is adsorbed. Energies are electronic, with no zero-point energy unless they say so. PET-MAD ran with D3 dispersion. The slab is Ru32Si32, with its lowest 32 atoms held, in a cell of 0.97 nm² by 25 Å, with a dipole correction. Its k-mesh is 2×2 shifted for structures and 3×3 for energies, which are extrapolated from a Gaussian smearing of 0.2 eV. Each energy had a search for lower electronic states. rev-vdW-DF2's also tested for a magnet, and the other methods have spin only where it found one. In a bond or a structure the slab's atoms are marked (s) and the layer's (l), and z is from the slab's highest atom under the layer alone. Atoms count as bonded within 1.22 times the sum of their covalent radii plus 0.1 Å, and hollows of different stacking aren't told apart. Wavenumbers are with the slab held still, so by the reduced mass the stretch of a bond to one of its atoms is too low, by up to about half where that atom is much the lighter. The layer is held still too, so the stretch of a heavy atom's bond to one of its light atoms can be several times too low. The layer's copies are spectators, and whatever the equation names is added to them. Every structure has that same count, which stay whole on the slab but are arranged anew, and its energy is taken against the layer alone, as its own search arranged it, which needn't be the lowest way. What is added can squeeze the spectators into the rest of a small cell, which can cost more than on a wide face at this coverage. Only a metal atom that is added, bare or in a complex, may bond to spectators, and not if one of its ligands is their like. Any other bond to one counts as another species, and so as another step. Whether such a layer would form, or last at a process's temperature, isn't tested here.", "the_layer_alone_in_rev-vdW-DF2": {"copies_by_their_bonds": {"O to 2 Ru and 1 Si": 5, "O to 2 Si": 5, "O to 1 Ru and 2 Si": 2, "O to 1 Ru and 1 Si": 1}, "copies_under_a_slab_atom": 1, "it_rebuilds_the_face": "It moves atoms of the slab by up to about 1.5 Å."}, "known_errors": ["Against 9 binding energies of H, O and small molecules on Ru, Rh and Ir, derived from measurements, the mean absolute error was 0.33 eV (29% of the mean size) in rev-vdW-DF2, 0.49 (43%) in r²SCAN+rVV10, 0.33 (29%) in optB88-vdW and 0.29 (25%) in RPBE. In rev-vdW-DF2, all of them were too strong. RPBE's error is mostly that of NH₃ and two alkanes, which it binds too weakly or not at all. In rev-vdW-DF2, 7 differences between them of over 0.2 eV (0.61 on average) were 25% off, and 100% had the right sign. So rev-vdW-DF2 missed our pass mark (0.2 eV and 25%, with differences under 50% off and 85% right in sign). Trends between faces are barely tested. No measured case had a halogen, a precursor or a large ligand, or was on Mo or a compound.", "That check is of clean faces. Among spectators only two values were checked, water's binding among O on Ru and CO's barrier to burning among O on Rh (with 0.44 of a layer, against the measured 0.5), and the mean absolute error was 0.18 eV (20% of the mean size) in rev-vdW-DF2, 0.33 (37%) in r²SCAN+rVV10, 0.18 (21%) in optB88-vdW and 0.27 (30%) in RPBE. These are too few for a pass.", "A lower arrangement may exist. A fragment that is no step's reactant has seldom had such a start.", "Of 161 random states and tops on covered faces, a search twice as long from another seed found one lower by over 0.1 eV for 29 (18%), by 1.12 eV at most, and only a higher one for 25. It found one for 1 of the 2 that had none.", "In 14 random cases with no spin in the narrower cells, VASP's r²SCAN+rVV10 gave the saddles' heights over their two ends within 0.008 eV of this program's on average (1.0% of their mean size), and 0.04 eV at worst."], "search": "The learned potential PET-MAD relaxed 128 starts, and then 64 changes to the lowest. Some were set aside, as it bonded to a spectator (57 starts); two spectators came within bonding distance (6 starts); one of the slab's atoms left its site (4 starts). Another learned potential relaxed the lowest again. DFT relaxed 5 of the proposed structures.", "reaction": "SiH4(g) → SiH3* + 0.5 H2(g)", "its_energy_eV": {"covered": {"rev-vdW-DF2": -0.1, "r²SCAN+rVV10": -0.24, "optB88-vdW": -0.27, "RPBE": 0.32, "range": "0.59 eV, 254% of their mean size (0.17 eV without RPBE)", "signs": "differ, but only by RPBE's"}, "clean": {"rev-vdW-DF2": -1.34, "r²SCAN+rVV10": -1.46, "optB88-vdW": -1.2, "RPBE": -0.82}}, "rise_from_the_clean_face_eV": {"rev-vdW-DF2": 1.24, "r²SCAN+rVV10": 1.22, "optB88-vdW": 0.93, "RPBE": 1.14, "range": "0.31 eV, 27% of their mean size (0.31 eV without RPBE)", "signs": "agree"}, "in_rev-vdW-DF2": {"bonded": "Si to 1 Si", "bonded_on_the_clean_face": "Si to 2 Ru; H to 1 Ru", "bonds_to_the_slab_Å": {"Si1–Si(s)": [2.35]}, "own_bonds_Å": {"Si1–H2": 1.49, "Si1–H3": 1.49, "Si1–H4": 1.49}, "bader_charge_e": 0.21, "bader_charges_e": {"Si1": 2.11, "H2": -0.63, "H3": -0.63, "H4": -0.63}, "work_function_eV": {"the_layer_alone": 5.71, "with_it": 5.41}, "wavenumbers_cm-1": "79 90 156 289 472 494 828 910 913 2151 2169 2174", "to_the_nearest_spectators_Å": ["H3–O(l) 3.21", "Si1–O(l) 3.24", "H2–O(l) 3.28"], "structure_Å": "Si1 0.00 0.00 2.46; H2 0.37 1.44 2.56; H3 -1.48 -0.16 2.50; H4 0.63 -0.78 3.56; Si(s) 0.81 -0.83 0.41; O(l) -3.93 -0.05 0.43; O(l) 0.34 -2.42 0.33; O(l) -0.04 4.40 1.22"}, "notes_on_the_results": {"doubts": ["SiH3*, with the layer, moves an atom of the slab by about 2.04 Å, so it doesn't simply lie on the face as that was cut."]}, "run_times": ["a search for a fragment's layers with the learned potential PET-MAD (84 atoms): 2,364 s on 16 vCPUs (AMD EPYC).", "anneals by molecular dynamics, and relaxations with a learned potential, and not DFT (77 atoms): 100 s on one shared H100.", "relaxations with a learned potential, and not DFT, 2 runs (77 to 81 atoms): 2 s each on one shared H100.", "rev-vdW-DF2 relaxation of a slab in our DFT code, 10 runs (77 to 81 atoms): 63 to 300 s each on 16 vCPUs (AMD EPYC, Intel Xeon).", "rev-vdW-DF2 single point on a slab in our DFT code, with a search for lower electronic states, 6 runs (77 to 81 atoms): 17 to 746 s each on 16 vCPUs (AMD EPYC, Intel Xeon).", "a search for a fragment's poses with the learned potential PET-MAD (68 atoms): 108 s on 16 vCPUs (AMD EPYC).", "a search for a fragment's poses among spectators with the learned potential PET-MAD (81 atoms): 723 s on 16 vCPUs (AMD EPYC).", "r²SCAN+rVV10 single point on a slab in our DFT code, with a search for lower electronic states, 3 runs (77 to 81 atoms): 89 to 259 s each on 16 vCPUs (AMD EPYC, Intel Xeon).", "optB88-vdW single point on a slab in our DFT code, with a search for lower electronic states, 3 runs (77 to 81 atoms): 31 to 70 s each on 16 vCPUs (AMD EPYC, Intel Xeon).", "RPBE single point on a slab in our DFT code, with a search for lower electronic states, 3 runs (77 to 81 atoms): 25 to 29 s each on 16 vCPUs (AMD EPYC).", "rev-vdW-DF2 force constants of an adsorbate by finite differences in our DFT code (81 atoms): 336 s on 16 vCPUs (Intel Xeon)."]}